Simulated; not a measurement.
{"material": "amorphous C₂₈N₂₈Si₂₆H₁₈ at 2.897 g/cm³", "family": "covalent amorphous films", "design": {"base": "C", "second": "N", "second_percent": 28, "third": "H", "third_percent": 18, "fourth": "Si", "fourth_percent": 26, "packing": 102}, "nominal_atomic_percent": {"C": 28.0, "H": 18.0, "N": 28.0, "Si": 26.0}, "method": "Learned potentials (NEPs) cooled 6 melts of about 113 atoms (starting temperature 4000 K) at 8.8 K/ps, at the design's density. Of several coolings of each, the amorphous one of lowest energy was annealed by the learned potential PET-MAD. The amorphous ones were 6 from NEP89. r²SCAN+rVV10 then relaxed each glass's atoms at 0 K. Springs hindered gas molecules from forming while it was hot, and where there is Si they also hinder any O from bonding to C or H. The density is an input. So fast a quench leaves far more dangling bonds than a real film has, and the composition may really crystallise or unmix. VASP then calculated the cells in r²SCAN+rVV10 at one k-point, without spin. A cell counts as relaxed if no force is over 0.15 eV/Å. A learned potential proposes how the ions follow a strain or a field, and directions in which it slides are pinned. That can leave one cell's modulus a fifth too high. The moduli are Voigt's averages, an upper bound. Neighbours are counted within 0.4 Å of the sum of their covalent radii but not across four-membered rings, and their means are over the atoms other than hydrogen. The mean bond length averages each kind of bond's median, and leaves out bonds to hydrogen. The formation energy is from the elements' crystals and molecules, whose runs had their own cutoff and k-meshes, with no correction. The electrons' responses are plain r²SCAN's. The spectrum is of independent electrons on a finer mesh, with the empty bands raised by HSE06's shift. The index is at 633 nm, from ε∞ in a finite field, with that spectrum's dispersion. A defect's absorption can pull a cell's index below √ε∞.", "check_against_measurements": {"summary": "Against measurements on deposited films, at their measured densities, this method's mean error, and its root-mean-square error in a change, were: Young's modulus 15% high and 31% (9 cases, and 4 with no value); index 31% high and 76% (10 cases, and 7 with no value); dielectric constant κ 4% low and 23% (13 cases, and 1 with no value). Over amorphous materials of all sorts, they were 1% high and 2% for 50 bond lengths, and 1% high and 13% for 53 coordination numbers. The index did no better than predicting no change. No formation energy or thermal conductivity was compared.", "properties": {"Young's modulus": {"bar": "missed, with an error in a change of 31%, against a bar of 22% and 143% for predicting no change", "least_change_taken_as_resolved": "37%"}, "dielectric constant κ": {"bar": "missed, with an error in a change of 23%, against a bar of 15% and 40% for predicting no change", "least_change_taken_as_resolved": "27%"}, "mean bond length": {"bar": "missed, with an error in a change of 2.7% among films, against a bar of 2% and 22% for predicting no change", "least_change_taken_as_resolved": "4%"}, "mean coordination number": {"bar": "missed, with an error in a change of 13% (15% among films), against a bar of 10% and 69% for predicting no change", "least_change_taken_as_resolved": "17%"}}, "failed": {"refractive index": "an error in a change of 76%, against a bar of 3.5% and 18% for predicting no change"}}, "density_g_per_cm3": {"mean": 2.897, "standard_error": 0.0, "cells": 6}, "youngs_modulus_gpa": {"mean": 268.345, "standard_error": 3.997, "cells": 6}, "mean_coordination": {"mean": 3.511, "standard_error": 0.018, "cells": 6}, "mean_bond_length_angstrom": {"mean": 1.694, "standard_error": 0.005, "cells": 6}, "formation_energy_ev_per_atom": {"mean": -0.381, "standard_error": 0.017, "cells": 6}, "pressure_gpa": {"mean": 9.355, "standard_error": 0.718, "cells": 6}, "reuss_lower_bound_on_youngs_modulus_gpa": 257.703, "neighbours": {"C": {"C": {"number": 2.105, "median_distance_angstrom": 1.482}, "H": {"number": 0.547, "median_distance_angstrom": 1.088}, "N": {"number": 0.053, "median_distance_angstrom": 1.426}, "Si": {"number": 0.8, "median_distance_angstrom": 1.851}}, "H": {"C": {"number": 0.852, "median_distance_angstrom": 1.088}, "N": {"number": 0.123, "median_distance_angstrom": 1.018}, "Si": {"number": 0.025, "median_distance_angstrom": 1.454}}, "N": {"C": {"number": 0.053, "median_distance_angstrom": 1.426}, "H": {"number": 0.079, "median_distance_angstrom": 1.018}, "Si": {"number": 2.9, "median_distance_angstrom": 1.73}}, "Si": {"C": {"number": 0.864, "median_distance_angstrom": 1.851}, "N": {"number": 3.131, "median_distance_angstrom": 1.73}, "Si": {"number": 0.023, "median_distance_angstrom": 2.591}}}, "notes_on_the_results": {"remarks": ["Cell 1 gave no response to a field. The electrons didn't reach self-consistency.", "Cell 3 gave no response to a field. Its ε∞ was very uneven or far too large, as a level in the gap can make it, and is left out.", "Cell 4 gave no response to a field. Its gap in r²SCAN is under 0.25 eV, which is too narrow for a finite field.", "HSE06's highest filled and lowest empty levels at Γ, which may be a defect's, lie 1.47, 0.94, 0.45, 0.26 eV apart in the cells. It puts the six levels on each side of the gap 0.72 eV further apart, on average, than r²SCAN does."]}, "run_times": ["melt and quenches on learned NEPs in LAMMPS, and an anneal on PET-MAD-S 1.6, 6 runs (112 to 114 atoms): 3,433 to 6,088 s each on 4 vCPUs (AMD EPYC, Intel Xeon).", "r²SCAN+rVV10 relaxation in VASP, 6 runs (112 to 114 atoms): 301 to 3,760 s each on 16 vCPUs (AMD EPYC, Intel Xeon).", "r²SCAN response to a field in VASP, with no result, 2 runs: 78 to 3,556 s each on 16 vCPUs (AMD EPYC).", "r²SCAN+rVV10 elastic constants in VASP, 6 runs (112 to 114 atoms): 690 to 1,161 s each on 16 vCPUs (AMD EPYC, Intel Xeon).", "HSE06 levels in VASP, 4 runs (112 to 114 atoms): 74 to 1,161 s each on 16 vCPUs (AMD EPYC, Intel Xeon).", "r²SCAN optical spectrum in VASP, 4 runs (112 to 114 atoms): 286 to 527 s each on 16 vCPUs (AMD EPYC, Intel Xeon).", "r²SCAN response to a field in VASP, 2 runs (112 to 113 atoms): 1,001 to 1,633 s each on 16 vCPUs (Intel Xeon).", "r²SCAN+rVV10 force constants in VASP, 2 runs (112 to 113 atoms): 536 to 846 s each on 16 vCPUs (AMD EPYC, Intel Xeon)."]}